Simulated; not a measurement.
{"formula": "TaRuAs", "space_group": "F-43m", "property": "dielectric response", "method": {"name": "r²SCAN perturbation theory, at 0 K", "program": "dft"}, "notes": ["In our tests on crystals that have gaps under 1.5 eV and no Pb or Bi, the electronic permittivity was up to 40% off.", "The indices and the reflectance, at normal incidence, hold well below the gap and above the vibrations, and the polarisability is by Clausius and Mossotti's relation.", "The listed frequencies are harmonic, at Γ and transverse, with each degenerate set given once. Stability away from Γ wasn't calculated.", "The static permittivity is for a cell that keeps its shape, so it leaves out any part from a piezoelectric strain.", "The values leave out spin–orbit coupling."], "caution": "Some of these results are doubtful; see the notes after them.", "structure": {"cell": {"a": 5.934}, "sites": [["Ta", "4a", 0, 0, 0], ["Ru", "4c", 0.25, 0.25, 0.25], ["As", "4b", 0.5, 0.5, 0.5]], "relaxed_in": "r²SCAN", "starting_structure": "a calculated one from the Alexandria database"}, "values": {"static_permittivity": 29.0, "electronic_permittivity": 18.0, "ionic_permittivity": 11.0, "refractive_index": 4.24, "principal_refractive_indices": [4.239, 4.239, 4.239], "birefringence": 0.0, "reflectance_below_the_gap": 0.382, "electronic_polarisability_Å3_per_formula_unit": 10.6, "static_permittivity_tensor": [[29.0, 0, 0], [0, 29.0, 0], [0, 0, 29.0]], "electronic_permittivity_tensor": [[18.0, 0, 0], [0, 18.0, 0], [0, 0, 18.0]], "born_charges_e": [{"site": "Ta", "mean": 4.92}, {"site": "Ru", "mean": -6.9}, {"site": "As", "mean": 1.99}], "infrared_active_frequencies_cm-1": [179, 244], "permittivity_that_each_adds": [1.45, 9.6], "other_optical_frequencies_cm-1": [], "highest_polar_longitudinal_frequency_cm-1": 305}, "ground_state": {"method": "r²SCAN", "program": "dft", "energy_above_hull_meV_per_atom": 0, "magnetic_order": "none"}, "notes_on_the_results": {"notes": ["The k-mesh may be coarse for the vibrations. It wasn't refined further, since a small error in their forces would change the static permittivity by under 4%.", "The least direct gap is only 1.35 eV in r²SCAN, whose gaps are usually too narrow, so the electronic permittivity and the figures that grow with it may be too large. In our tests r²SCAN's ε∞ was 7% above measurement in GaAs, but 29% in Cu₂O, whose band edge has d states.", "Of the 11.0 that the ions add to the mean permittivity, 9.60 comes from the vibration at 244 cm⁻¹ (kinetic energy 67% Ru and 25% As) and 1.45 from that at 179 cm⁻¹ (54% As and 41% Ta). The polar vibrations' mean frequency, weighted by what each adds and taken over inverse squares, is 232 cm⁻¹.", "The lowest optical vibration's kinetic energy is 54% As and 41% Ta, and the highest one's 67% Ru and 25% As.", "The remaining notes are on the crystal's structure and ground state.", "At its size, the gap in r²SCAN is typically 20 to 40% too narrow, by our tests, and can be under half the real one."], "on_the_method": {"known_error": "In our tests against measurements, in r²SCAN, electronic permittivities over 5, in transition metals' compounds, were typically 16% too high (12 crystals), and static ones from 20 to 40 were 16% off (20, mostly measured at room temperature)."}}, "run_times": {"this_property": ["r²SCAN DFPT Γ-point phonons, permittivity and Born charges with their ground state (3 atoms, 432 k-points, further k-points of its own for the field's response): 23 s on 4 vCPUs (AMD EPYC)."]}}